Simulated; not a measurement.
{"formula": "NiCl2·4H2O", "space_group": "P2_1/c", "property": "band gap", "method": {"name": "HSE06, without phonons or spin–orbit coupling", "program": "dft", "known_error": "In our tests on 44 magnetic insulators of 3d metals, HSE06 missed the measured gap, mostly an edge of absorption, by 0.7 eV on average, and was usually too wide."}, "notes": ["Excitations within a partly filled d shell can absorb light far below this gap.", "Coordinates of k are in the reciprocal axes of the conventional cell.", "The remaining notes are on the crystal's structure and ground state.", "r²SCAN+U+rVV10 can choose the wrong magnetic order, or give one to a crystal that really has none."], "structure": {"cell": {"a": 5.888, "b": 9.086, "c": 11.396, "beta": 110.08}, "sites": [["Ni", "4e", 0.249, 0.1683, 0.2397], ["O", "4e", 0.0301, 0.6176, 0.1939], ["O", "4e", 0.1688, 0.5233, 0.6395], ["O", "4e", 0.4834, 0.0354, 0.3712], ["O", "4e", 0.4878, 0.7274, 0.3331], ["H", "4e", 0.0056, 0.1576, 0.3907], ["H", "4e", -0.0064, 0.0613, 0.9011], ["H", "4e", 0.0382, 0.5111, 0.1811], ["H", "4e", 0.2821, 0.5715, 0.6065], ["H", "4e", 0.3254, 0.688, 0.288], ["H", "4e", 0.3759, 0.5668, 0.0598], ["H", "4e", 0.4721, 0.1947, 0.0799], ["H", "4e", 0.5037, 0.0696, 0.6447], ["Cl", "4e", 0.0285, 0.6929, 0.9287], ["Cl", "4e", 0.3528, 0.1339, 0.8863]], "relaxed_in": "r²SCAN+U+rVV10 (U = 2.4 eV on Ni)", "starting_structure": "a calculated one from the Materials Project"}, "values": {"band_gap_eV": 5.59, "gap_type": "indirect, but nearly direct", "valence_top_at": "zone-boundary point k = (0.5, 0, −0.5)", "conduction_bottom_at": "zone-boundary point k = (0, 0.5, 0.5)", "least_direct_gap_eV": 5.6, "least_direct_gap_at": "zone-boundary point k = (0.5, 0, −0.5)", "sizes_of_the_largest_moments_within_atomic_spheres_μB": {"Ni": 1.72}}, "ground_state": {"method": "r²SCAN+U+rVV10", "program": "dft", "energy_above_hull_meV_per_atom": 0, "band_gap_eV": 4.47, "magnetic_order": "antiferromagnetic"}, "run_times": {"this_property": ["HSE06 single point with band energies (60 atoms, 12 k-points, bands at 8 k-points, spin-polarised): 82 s on 16 vCPUs (AMD EPYC)."]}}